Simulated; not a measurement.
{"formula": "SrMgPdZn", "space_group": "R3m", "property": "plasma frequency and Fermi velocity", "method": {"name": "r²SCAN", "program": "The DFT code and BoltzTraP2 26.3.1", "known_error": "In our tests on 28 metals, its plasma frequencies missed the measured ones by 13% in the median and were mostly too high, most of all in the magnets Fe and FeSn, at 1.7 and 2.6 times the measured."}, "notes": ["BoltzTraP2 interpolated the bands from 208 irreducible k-points. The sums over the Fermi surface are at 300 K, without spin–orbit coupling. The plasma frequency is Drude's, unscreened. All electrons are taken to have one mean free path λ, which isn't calculated. Correlations that make electrons heavier are left out."], "structure": {"cell": {"a": 4.572, "c": 16.233}, "sites": [["Sr", "3a", 0, 0, 0], ["Mg", "3a", 0, 0, 0.4897], ["Pd", "3a", 0, 0, 0.8117], ["Zn", "3a", 0, 0, 0.1941]], "relaxed_in": "r²SCAN", "starting_structure": "a calculated one from the Alexandria database"}, "values": {"plasma_frequency_eV": 5.33, "rms_fermi_velocity_1e5_m_per_s": 7.21, "resistivity_times_mean_free_path_1e-16_ohm_m2": 13.6, "lowest_plasma_frequency_eV": 3.57, "highest_plasma_frequency_eV": 6.01, "resistivity_times_mean_free_path_along_best_axis_1e-16_ohm_m2": 11.2, "resistivity_times_mean_free_path_along_worst_axis_1e-16_ohm_m2": 23.6}, "ground_state": {"method": "r²SCAN", "program": "dft", "energy_above_hull_meV_per_atom": 27, "magnetic_order": "none"}, "notes_on_the_results": {"notes": ["The plasma frequency is 6.01 eV in the ab plane and 3.57 along c, with a root mean square of 5.33. On their own k-mesh, these sums have 0.51 states per eV and atom at the Fermi level.", "The resistivity times λ is 11.2 × 10⁻¹⁶ Ω m² in the ab plane and 23.6 along c, with a harmonic mean of 13.6."]}, "run_times": {"this_property": ["r²SCAN single point with band energies, 3 runs (4 atoms, 675 k-points): from 15 s (bands at 80 k-points) to 33 s (bands at 320 k-points) on 4 vCPUs, summing to 72 s.", "BoltzTraP2, band interpolation and Boltzmann transport, 2 runs (4 atoms, 3 bands): 7 s (80 irreducible k-points) and 9 s (208 irreducible k-points) on 4 vCPUs (AMD EPYC).", "Together these used 5.9 vCPU-minutes."]}}